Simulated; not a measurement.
{"formula": "CsAuPSe2S", "space_group": "C2/m", "property": "orbital make-up of the electronic states", "method": {"name": "r²SCAN+rVV10, with Löwdin's projections of the states", "program": "our DFT code", "known_error": "In our tests on 61 crystals, our DFT code and VASP agreed within 0.05 eV on a centre and 1 point on a share nine times in ten, but another choice of orbitals often changes a share by 10 to 60% of itself, and typically moves a centre by 0.1 eV, or by 0.3 for an early metal's d and 0.7 for a metal's p."}, "notes": ["Our DFT code projects the states on free atoms' orbitals, made orthogonal by Löwdin's method, and our own script averages over energy, so counts and shares are approximate.", "A shell's centre is the mean energy of the middle 80% of its filled states, over all its element's atoms, and its marks are the means around their 10% and 90% points. Its count includes its share of the bonds, so a formally empty shell has one too.", "Energies are from the valence-band top, and states are counted down to −12 eV, or −17 for Cs 5p, P 3p, Se 4p and S 3p. A shell may have gaps between its marks, so its centre is a mean and needn't be a level. Weight in a distant band can pull a mark far out, and the centre too.", "The shares of the highest filled and the lowest empty state are means over any states that are degenerate with them. Those within 0.3 eV can differ, since a flatter band nearby can outweigh that state.", "The empty d shell of Cs isn't projected on, so the other atoms' shares take in part of that weight.", "These states are calculated without spin–orbit coupling, which would split Au 5d, Cs 5p and Se 4p.", "The remaining notes are on the crystal's structure and ground state.", "The gap in r²SCAN+rVV10 is typically 20 to 30% too narrow, by our tests."], "caution": "Some of these results are doubtful; see the notes after them.", "values": {"filled_shells": {"Cs 5p": {"electrons_per_atom": 6.0, "centre_eV": -7.67, "lower_mark_eV": -7.8, "upper_mark_eV": -7.2}, "Au 5d": {"electrons_per_atom": 9.6, "centre_eV": -3.04, "lower_mark_eV": -4.6, "upper_mark_eV": -1.8}, "P 3p": {"electrons_per_atom": 3.0, "centre_eV": null, "lower_mark_eV": null, "upper_mark_eV": -2.8}, "Se 4p": {"electrons_per_atom": 4.5, "centre_eV": -2.58, "lower_mark_eV": -6.2, "upper_mark_eV": -0.6}, "S 3p": {"electrons_per_atom": 4.7, "centre_eV": -2.24, "lower_mark_eV": -5.9, "upper_mark_eV": -0.7}}, "shares_within_0.3_eV_of_the_valence_band_top_percent": {"Se 4p": 78, "S 3p": 10, "Au 5d": 9, "P 3p": 1, "the rest": 2}, "shares_within_0.3_eV_of_the_conduction_band_bottom_percent": {"Se 4p": 34, "P 3p": 11, "S 3p": 4, "Au 5d": 2, "the rest": 49}, "shares_of_the_highest_filled_state_percent": {"Se 4p": 80, "S 3p": 11, "Au 5d": 8, "the rest": 1}, "shares_of_the_lowest_empty_state_percent": {"Se 4p": 36, "P 3p": 8, "Au 5d": 3, "S 3p": 3, "the rest": 50}}, "structure": {"cell": {"a": 12.617, "b": 7.316, "c": 8.141, "beta": 112.42}, "sites": [["Cs", "4i", 0.2038, 0, 0.7573], ["Au", "4g", 0, 0.2457, 0], ["P", "4i", 0.4751, 0, 0.351], ["Se", "8j", 0.0668, 0.248, 0.3202], ["S", "4i", 0.3063, 0, 0.2296]], "relaxed_in": "r²SCAN+rVV10", "starting_structure": "a calculated one from the Open Quantum Materials Database"}, "ground_state": {"method": "r²SCAN+rVV10", "program": "our DFT code", "energy_above_hull_meV_per_atom": 0, "magnetic_order": "none"}, "notes_on_the_results": {"notes": ["Part of P 3p lies far down, among the s bands, which pull its lower mark down to −13.3 eV, and can pull its centre too, which comes out at −6.65 eV, so neither is given as a value.", "The highest energy at which Cs 5p holds most of the states is −7.39 eV, and the next band begins 1.10 eV above that.", "The rest of the states lies in shells that aren't named, such as most elements' outer s, or in no orbital, as between the atoms. At the conduction-band bottom it is so large that the named shells are a poor description. Most metals' empty p shells aren't projected on, so their neighbours' counts and shares take in part of that weight."]}, "run_times": {"this_property": ["Our DFT code, r²SCAN+rVV10 single point with density of states (12 atoms, 4×4×4 k-mesh, 648-point k-mesh for the density of states): 52 s on 16 vCPUs (Intel Xeon)."]}}